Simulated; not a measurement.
{"formula": "GdFeO3", "space_group": "Pnma", "property": "the elastic constants, and the bulk, shear and Young's moduli", "method": {"name": "small strains, starting from the crystal as relaxed in optB88-vdW", "program": "VASP 6.6.1", "run_in": "optB88-vdW", "as_run": ["VASP strained the relaxed crystal, in optB88-vdW."], "in_general": "The cell is strained slightly along each independent direction, its atoms are relaxed, and the elastic constants are read from the stresses, in the ground state's own method and magnetic order. The moduli are Hill's means for a dense polycrystal at 0 K. They say how a perfect crystal gives at first, and nothing of when it yields or breaks. Our DFT code, VASP or ABINIT gives the forces and stresses, and our own scripts fit the constants to them. Outside our DFT code they also relax the atoms, and they correct VASP's stress for its cutoff."}, "notes": ["VASP strained the relaxed crystal, in optB88-vdW."], "values": {"bulk_modulus_in_GPa": 173, "shear_modulus_in_GPa": 72, "Young's_modulus_in_GPa": 189}, "structure": {"cell": {"a": 5.667, "b": 7.653, "c": 5.335}, "sites": [["Gd", "4c", 0.0685, 0.25, 0.4821], ["Fe", "4a", 0, 0, 0], ["O", "4c", 0.4657, 0.25, 0.6045], ["O", "8d", 0.1963, 0.5537, 0.6948]], "relaxed_in": "optB88-vdW", "starting_structure": "a measured one from the Crystallography Open Database"}, "notes_on_the_results": {"notes": ["Elastic constants in GPa (atoms relaxed under strains of about 1%, x along a and y in the plane of a and b): C₁₁ = 260, C₁₂ = 141, C₁₃ = 131, C₂₂ = 246, C₂₃ = 122, C₃₃ = 262, C₄₄ = 79.6, C₅₅ = 59.0, C₆₆ = 103.", "A polycrystal, by Hill's mean: bulk modulus 173 GPa, shear modulus 71.5 GPa, Young's modulus 189 GPa, Poisson's ratio 0.32."]}, "run_times": {"this_calculation": ["The learned potential PET-OMat, finite-difference Hessian to precondition DFT's relaxation, 7 runs (20 atoms): 9 to 11 s each on 4 vCPUs (AMD EPYC), summing to 71 s.", "VASP, optB88-vdW relaxation in a fixed cell for the elastic constants, 7 runs (20 atoms, 240 k-points, spin-polarised): from 30 min (3 steps) to 91 min (4 steps) on 32 vCPUs, summing to 7.7 h.", "Together these used 245 vCPU-hours."]}}